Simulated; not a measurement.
{"formula": "Ra3TiS5", "space_group": "I4/mcm", "property": "spin–orbit splittings at the band edges", "method": {"name": "r²SCAN with spin–orbit coupling", "program": "dft", "known_error": "In our tests on 11 semiconductors with no atom heavier than tellurium, r²SCAN's split-off energies were typically 5% under the measured ones (in Carrier and Wei, arXiv:cond-mat/0403409), while its gaps are usually too narrow, and its spin splittings have had only one test against measurement (Sakano et al., arXiv:1205.3005)."}, "notes": ["The bands, and so the gap, were made self-consistent with spin–orbit coupling, with no atom moved.", "The crystal has an inversion, which with time reversal keeps every level twofold, so no band's spins are split.", "Coordinates of k are in the reciprocal axes of the conventional cell.", "The remaining notes are on the crystal's structure and ground state.", "Nearly all the compounds of Ra from which the hull is built are copies of like elements' compounds, so a missing competing phase is likelier than usual.", "The gap in r²SCAN+rVV10 is typically 20 to 30% too narrow, by our tests."], "structure": {"cell": {"a": 8.66, "c": 14.039}, "sites": [["Ra", "4a", 0, 0, 0.25], ["Ra", "8h", 0.1625, 0.6625, 0], ["Ti", "4b", 0, 0.5, 0.25], ["S", "4c", 0, 0, 0], ["S", "16l", 0.1463, 0.6463, 0.3458]], "relaxed_in": "r²SCAN+rVV10", "starting_structure": "a guess, made by putting other elements into another crystal's structure, with its cell estimated from like compounds, by learned potentials and a fit to DFT's volumes"}, "values": {"r²SCAN_gap_without_the_coupling_eV": 1.89, "r²SCAN_gap_with_the_coupling_eV": 1.9, "valence_top_at": "zone-boundary point k = (0, 0, 1)", "conduction_bottom_at": "zone-boundary point k = (0, 0, 1)", "valence_spin_splitting_meV": 0, "valence_spin_splitting_coefficient_α_eV_Å": 0, "conduction_spin_splitting_meV": 0, "conduction_spin_splitting_coefficient_α_eV_Å": 0}, "ground_state": {"method": "r²SCAN+rVV10", "program": "dft", "energy_above_hull_meV_per_atom": 0, "magnetic_order": "none"}, "notes_on_the_results": {"notes": ["Without the coupling, the valence edge at the zone-boundary point k = (0, 0, 1) has three levels within 94 meV. With it, the second pair of levels there lies 78 meV lower than the first, and the third 87 meV lower. The closest fit to one threefold level has a split-off energy of 11 meV. That doesn't count as a value, since the fit misses one of the levels by 7.9 meV.", "Without the coupling, the conduction edge isn't a threefold level that lies clear of the other bands, so it gets no split-off energy."]}, "run_times": {"this_property": ["r²SCAN single point, 2 runs (18 atoms): 19 s (16 k-points) and 35 s (75 k-points) on 4 vCPUs (Intel Xeon).", "r²SCAN single point with band energies, 2 runs (18 atoms, 16 k-points): 11 s (bands at 38 k-points) and 12 s (bands at 31 k-points) on 16 vCPUs (AMD EPYC).", "r²SCAN single point with band energies (18 atoms, 16 k-points, bands at 11 k-points): 25 s on 4 vCPUs (Intel Xeon).", "r²SCAN+SOC single point with band energies (18 atoms, 16 k-points, with a search for the band edges over many further k-points): 7.9 min on 16 vCPUs (AMD EPYC).", "Together these used 2.3 vCPU-hours."]}}